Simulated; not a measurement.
{"formula": "YAlO3", "space_group": "Imma", "property": "elastic stiffness", "method": {"name": "r²SCAN, from the stresses under strains of about 1% with the atoms relaxed, at 0 K", "program": "dft", "known_error": "In our tests of r²SCAN on semiconductors and insulators without moments, the bulk modulus was typically 6% from the measured one (167 crystals), and the shear modulus 4%, mostly too high (57)."}, "notes": ["The constants are the independent ones, in Voigt's notation, with x along a and y in the plane of a and b.", "The first three moduli are a polycrystal's, as Hill's means of Reuss's and Voigt's bounds, and they give the sound speeds and the Debye temperature. The hydrostatic bulk modulus is a single crystal's, in the limit of zero pressure. The minimum conductivity is Cahill's estimate of what vibrations alone would carry in the same solid fully disordered, at high temperature, and isn't the crystal's.", "An elastically stable crystal can still have unstable vibrations.", "The remaining notes are on the crystal's structure and ground state.", "The gap in r²SCAN is typically 20 to 30% too narrow, by our tests."], "caution": "The crystal's structure or ground state is in some doubt; see the notes after the results.", "structure": {"cell": {"a": 5.203, "b": 7.416, "c": 5.243}, "sites": [["Y", "4e", 0, 0.25, 0.487], ["Al", "4a", 0, 0, 0], ["O", "4e", 0, 0.25, 0.9121], ["O", "8g", 0.25, 0.0483, 0.25]], "relaxed_in": "r²SCAN", "starting_structure": "a guess, made by putting other elements into another crystal's structure, and relaxing or resizing it with learned potentials"}, "values": {"bulk_modulus_GPa": 207, "shear_modulus_GPa": 107, "young_modulus_GPa": 274, "poisson_ratio": 0.28, "elastically_stable": true, "elastic_constants_GPa": {"C11": 402, "C12": 105, "C13": 104, "C22": 321, "C23": 144, "C33": 455, "C44": 128, "C55": 93.0, "C66": 64.4}, "density_g_per_cm3": 5.38, "hydrostatic_bulk_modulus_GPa": 205, "bulk_modulus_bounds_GPa": [205, 209], "shear_modulus_bounds_GPa": [102, 112], "universal_anisotropy_index": 0.55, "bulk_over_shear_modulus": 1.94, "young_moduli_along_x_y_z_GPa": [360, 262, 382], "linear_compressibilities_along_x_y_z_per_TPa": [1.65, 2.06, 1.17], "longitudinal_sound_speed_km_per_s": 8.06, "transverse_sound_speed_km_per_s": 4.46, "mean_sound_speed_km_per_s": 4.97, "debye_temperature_K": 684, "minimum_lattice_thermal_conductivity_W_per_m_K": 2.0}, "measured": ["Measured on YAlO3 (Pnma): bulk modulus 192 GPa.", "Measured on YAlO3 (Pnma): bulk modulus 192 GPa (isothermal equation of state from diffraction to 8.8 GPa).", "Measured on YAlO3 (Pnma): bulk modulus 200.4 GPa.", "Measured on YAlO3 (orthorhombic perovskite, Pnma): density 5.35 g/cm³.", "Measured on YAlO3 (Pnma): density 5.37 g/cm³ (298 K, Ce-activated).", "Measured on YAlO3 (Pnma): longitudinal speed of sound 8.13 km/s (at room temperature, from the elastic moduli and density).", "Measured on YAlO3 (Pnma): longitudinal speed of sound 8.127 km/s (isotropic value from measured K).", "Measured on YAlO3 (perovskite structure, Pnma): transverse speed of sound 4.57 km/s (polycrystal)."], "ground_state": {"method": "r²SCAN", "program": "dft", "energy_above_hull_meV_per_atom": 25, "magnetic_order": "none"}, "notes_on_the_results": {"notes": ["The remaining notes are on the crystal's structure and ground state.", "The crystal lies 25 meV per atom above another structure of this formula, one from the Materials Project in space group Pnma."]}, "run_times": {"this_property": ["r²SCAN relaxation in a fixed cell for the elastic constants, 6 runs (10 atoms, 192 k-points): from 8 s (4 steps) to 19 s (5 steps) on 16 vCPUs (AMD EPYC), summing to 72 s.", "r²SCAN relaxation in a fixed cell for the elastic constants (10 atoms, 192 k-points, 1 step): 8 s on 4 vCPUs (AMD EPYC).", "Together these used 20 vCPU-minutes."]}}